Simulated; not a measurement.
{"formula": "SrCu2Sn", "space_group": "R-3m", "property": "electric field gradients and quadrupole couplings", "method": {"name": "r²SCAN", "program": "dft", "known_error": "In our tests on 74 crystals, 83 quadrupole couplings of various elements lay typically 10% from the measured ones, and within 25% four times in five, though small ones can be far off."}, "notes": ["The gradients are for atoms at rest. Vzz is the tensor's principal value of largest size. A coupling is the size of eQVzz/h, for the isotope's tabulated quadrupole moment Q (Stone, IAEA, INDC(NDS)-0833, 2021).", "Spin–orbit coupling is left out, which can move the gradients at and beside Sn. In our tests it moved some heavy elements' by next to nothing, and Bi's in Bi₂Se₃ by over half."], "caution": "Some of these results are doubtful; see the notes after them.", "structure": {"cell": {"a": 4.465, "c": 15.865}, "sites": [["Sr", "3a", 0, 0, 0], ["Cu", "6c", 0, 0, 0.1916], ["Sn", "3b", 0, 0, 0.5]], "relaxed_in": "r²SCAN", "starting_structure": "a calculated one from the Alexandria database"}, "values": {"sites": {"Sr": {"Vzz_1e21_V_per_m2": -4.63, "asymmetry": 0.0, "isotope": "87Sr", "quadrupole_coupling_size_MHz": 34.1, "highest_NQR_line_MHz": 5.69}, "Cu": {"Vzz_1e21_V_per_m2": 6.05, "asymmetry": 0.0, "Vzz_axis": "along c", "isotope": "63Cu", "quadrupole_coupling_size_MHz": 32.2, "highest_NQR_line_MHz": 16.1}, "Sn": {"Vzz_1e21_V_per_m2": 5.71, "asymmetry": 0.0}}}, "ground_state": {"method": "r²SCAN", "program": "dft", "energy_above_hull_meV_per_atom": 118, "magnetic_order": "none"}, "notes_on_the_results": {"notes": ["By Löwdin's projections, Cu's d orbitals hold 9.78 electrons, and dxy + dx²−y² − (dxz + dyz)/2 − dz² is −0.04, with z along the axis of Vzz. These counts move charge from anions to cations, so they compare only between sites with like neighbours, and to about 0.03 electron. A positive imbalance makes Vzz more positive, but uneven p orbitals, which aren't counted, often outweigh it.", "At Sr and Sn, a coarser mesh of k-points may change the gradient by up to a quarter, or by 0.04 × 10²¹ V/m² where it is small."]}, "run_times": {"this_property": ["r²SCAN single point with electric field gradients, 2 runs (4 atoms): 10 s (5,324 k-points) and 19 s (12,800 k-points) on 16 vCPUs (AMD EPYC).", "r²SCAN single point (4 atoms, 2,560 k-points): 28 s on 4 vCPUs (AMD EPYC).", "Together these used 9.6 vCPU-minutes."]}}